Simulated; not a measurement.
{"formula": "CsDyS4", "space_group": "P4/nbm", "property": "point defect", "of": {"defect": "N on S's site"}, "method": {"name": "HSE06 supercell at one k-point, with the atoms held where r²SCAN+rVV10 left them after a search in PBEsol, and corrected for its size", "program": "VASP 6.6.1, with our DFT code for the band gap and the permittivities, and pydefect 0.10.1 for the correction", "known_error": "Only two deep acceptors' levels were checked, which were 0.06 and 0.13 eV deeper than measured; it binds localised holes less deeply than our study in r²SCAN, by up to 2 eV in the widest gaps."}, "notes": ["Charges from +1 to −1 were calculated, in a supercell of 48 atoms whose images lie 11.9 Å apart. There, at one mean-value k-point, away from Γ, VASP relaxed nine defect structures with PBEsol, and then, with r²SCAN+rVV10, the best at each charge that the defect held. A relaxation stops, often at its first step in the second functional, once it is predicted to gain under 4 meV more in the first or 8 meV in the second, and that gain is counted. One that runs out of steps may have up to 50 meV left. The size correction (after Kumagai and Oba) uses a static permittivity of 7.0 to 10.0 by axis.", "Only the nearest neighbours are listed, so longer bonds may be left out.", "The remaining notes are on the crystal's structure and ground state.", "Dy is calculated as trivalent, with its 4f electrons held in the core, so their moment and levels are left out. Its PAW file is pslibrary's, regenerated with an added f projector that was set by agreement with VASP.", "The gap in r²SCAN+rVV10 is typically 20 to 30% too narrow, by our tests."], "caution": "Some of these results are doubtful; see the notes after them.", "structure": {"origin_choice": 2, "cell": {"a": 5.931, "c": 8.568}, "sites": [["Cs", "2a", 0.25, 0.25, 0], ["Dy", "2b", 0.25, 0.25, 0.5], ["S", "8m", 0.1245, 0.8755, 0.3125]], "relaxed_in": "r²SCAN+rVV10", "starting_structure": "a calculated one from the Alexandria database"}, "values": {"host_band_gap_eV": 1.99, "stable_charges": [0, -1], "further_charges_may_be_stable": true, "transition_levels": [{"charges": "0/-1", "above_valence_band_eV": 0.71, "below_conduction_band_eV": 1.28}]}, "ground_state": {"method": "r²SCAN+rVV10", "program": "our DFT code", "energy_above_hull_meV_per_atom": 2, "magnetic_order_without_4f_moments": "none"}, "notes_on_the_results": {"notes": ["VASP then ran HSE06 on four of the defect's structures and on the perfect cell, with the atoms held. Those are the states that were stable in r²SCAN or might become so, and the hybrid hasn't tested any other charge. The valence-band top is the perfect cell's highest level, moved by r²SCAN's step from its k-point to the true top, and the gap of 2.0 eV is HSE06's by our DFT code. The 4f electrons of Dy are held in the core, so any band edge, level or trapping that they would bring is left out.", "As the Fermi level rises through the gap, the defect's charge goes from 0 to −1. (0/−1) lies 0.71 eV above the valence-band top and 1.28 eV below the conduction-band bottom. No positive state was found to be stable in the gap (but no starting structure put a second hole into the first one's distortion).", "Counting from the valence-band top, the study from r²SCAN+rVV10's energies, in the same gap, has (0/−1) at 0.70 eV. That study's energy at a charge of 0 isn't plain r²SCAN's, whose self-interaction tends to spread a carrier. The trapped hole's energy is taken from its orbital, as calculated in the same structure without that carrier.", "At a charge of −1, it has 1 S at 1.72 Å, where S had 1 S at 2.11 Å, and lies 0.5 Å off the site. At a charge of 0, with one unpaired electron and 68% of the atoms' spin on one N, it has 1 S at 1.65 Å, where S had 1 S at 2.11 Å, and lies 0.6 Å off the site.", "At a charge of +1, HSE06 leaves a force of 1.2 eV/Å, net of any in the perfect cell, on an atom of a localised state that misses being stable by 0.26 eV, so that state might gain up to some tenths of an eV by relaxing. With self-interaction taken out, the study in r²SCAN traps a hole 0.70 eV from the valence-band top, at a charge of 0. Methods can differ by half an eV or more on such a carrier, even on one structure."]}, "run_times": {"this_property": ["Our DFT code, r²SCAN single point, 2 runs (12 atoms): 5 s (36 k-points) and 10 s (150 k-points) on 4 vCPUs (AMD EPYC).", "Our DFT code, r²SCAN single point with band energies (12 atoms, 36 k-points, bands at 65 k-points): 7 s on 16 vCPUs (AMD EPYC).", "Our DFT code, r²SCAN single point with band energies, 2 runs (12 atoms): 7 s (36 k-points, bands at 17 k-points) and 8 s (64 k-points, bands at 4 k-points) on 4 vCPUs (AMD EPYC).", "Our DFT code, HSE06 single point with band energies (12 atoms, 64 k-points, bands at 1 k-point): 84 s on 16 vCPUs (AMD EPYC).", "Our DFT code, r²SCAN DFPT Γ-point phonons, permittivity and Born charges with their ground state (12 atoms, 64 k-points, 64-point k-mesh for the field's response in a reduced basis, 672-point k-mesh for the sum of the electric susceptibility): 3.4 min on 16 vCPUs (AMD EPYC).", "pydefect, finite-size charge corrections, 26 runs: 1 to 3 s each on 4 vCPUs (AMD EPYC), summing to 57 s.", "Its runs, timed or not, include those on the perfect crystal, and the semilocal search for the defect's structures."]}}